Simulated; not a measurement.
{"formula": "MgGe2O5", "space_group": "P-1", "property": "point defect", "of": {"defect": "Mg on Ge's site", "site": ["Ge", "1b", 0, 0, 0.5]}, "method": {"name": "r²SCAN supercell at one k-point, searched from several starting structures in PBEsol, relaxed in VASP, given its energies by single points in our DFT code, corrected for its size, and set against HSE06's band edges", "program": "VASP 6.6.1 for the supercells' structures, with our DFT code for their energies, our DFT code for the band edges and the permittivity, and pydefect 0.10.1 for the correction", "known_error": "This sort of defect wasn't checked systematically, but donors' levels deeper than 0.1 eV were 0.4 eV from measured ones on average, and anion vacancies' 0.6 eV; formation energies were 0.5 eV off for Schottky and Frenkel pairs, nearly all in halides, and a like calculation of neutral oxygen vacancies was 0.8 eV off. All those tests but the oxygen vacancies' had VASP's energies for the supercells, and not our DFT code's. The cells weren't relaxed again in our DFT code, which would usually change the energies only slightly. A capture's relaxation and emission peak are more sensitive to that."}, "notes": ["The remaining notes are on the crystal's structure and ground state.", "The gap in r²SCAN is typically 20 to 30% too narrow, by our tests."], "caution": "Some of these results are doubtful; see the notes after them.", "structure": {"cell": {"a": 5.081, "b": 5.491, "c": 6.727, "alpha": 105.87, "beta": 97.64, "gamma": 111.55}, "sites": [["Mg", "2i", 0.3628, 0.7321, 0.2604], ["Ge", "1a", 0, 0, 0], ["Ge", "1b", 0, 0, 0.5], ["Ge", "2i", 0.3083, 0.678, 0.7593], ["O", "2i", 0.0087, 0.356, 0.1507], ["O", "2i", 0.1215, 0.9542, 0.2504], ["O", "2i", 0.2847, 0.8559, 0.5776], ["O", "2i", 0.3122, 0.359, 0.6218], ["O", "2i", 0.408, 0.1965, 0.0045]], "relaxed_in": "r²SCAN", "starting_structure": "a guess, made by putting other elements into another crystal's structure, and relaxing or resizing it with learned potentials"}, "values": {"host_band_gap_eV": 4.66, "stable_charges": null, "transition_levels": [{"charges": "+1/0", "above_valence_band_eV": null, "below_conduction_band_eV": null}, {"charges": "0/-1", "above_valence_band_eV": null, "below_conduction_band_eV": null}, {"charges": "-1/-2", "above_valence_band_eV": 1.69, "below_conduction_band_eV": 2.97}], "formation_energy_with_fermi_level_at_valence_band_top_eV": {"+1": null, "0": null, "-1": 5.06, "-2": 6.75}, "formation_energy_with_fermi_level_in_mid_gap_eV": 2.09, "growth_for_these_energies": {"favours_the_defect": "most", "chemical_potentials_from_elements_at_0_K_eV": {"Mg": -5.2, "Ge": -3.25}, "in_equilibrium_with": ["the phases into which the crystal would decompose, in its place", "O₂ gas at 1000 K and 1 bar", "solid GeO₂ from the Materials Project", "solid MgGeO₃ from the Materials Project"]}, "opposite_growth": {"chemical_potentials_from_elements_at_0_K_eV": {"Mg": -3.58, "Ge": 0.0}, "in_equilibrium_with": ["the phases into which the crystal would decompose, in its place", "elemental Ge", "solid GeO₂ from the Materials Project", "solid MgGeO₃ from the Materials Project"], "adds_to_formation_energy_eV": 1.63}, "unpaired_electrons": {"+1": null, "0": 0, "-1": 1, "-2": 0}, "capture_of_a_carrier": {"charge_before": -1, "captures": "electron", "zero_phonon_line_eV": 2.97, "relaxation_energy_eV": null, "mean_phonon_energy_meV": null, "huang_rhys_factor": null, "classical_barrier_to_nonradiative_capture_eV": null, "emission_peak_if_radiative_eV": null, "emission_width_at_300_K_eV": null}}, "ground_state": {"method": "r²SCAN", "program": "our DFT code", "energy_above_hull_meV_per_atom": 33, "magnetic_order": "none"}, "notes_on_the_results": {"notes": ["Charges from +2 to −2 were calculated, in a supercell of 80 atoms whose images lie 9.6 Å apart. There, at one mean-value k-point, away from Γ, VASP relaxed 23 defect structures with PBEsol, and then, with r²SCAN, the best at each charge that the defect held. A relaxation stops, often at its first step in the second functional, once it is predicted to gain under 4 meV more in the first or 8 meV in the second, and that gain is counted. One that runs out of steps may have up to 50 meV left. The size correction (after Kumagai and Oba) uses a static permittivity of 10.5 to 12.9 by axis. Of three sites it is on the one that is lowest at a charge of −2, by 0.66 and 0.89 eV in PBEsol. Its other charges were started only there, and on another site its levels may differ.", "Aligned by the mean electrostatic potential, HSE06's valence-band top lies 0.89 eV below r²SCAN's, and its conduction-band bottom 0.30 eV above r²SCAN's, whose gap is 3.48 eV with the supercell's settings. Unless it is said below, a deep level stays put while those edges move, so its depth changes by that edge's shift.", "The formation energies and levels are from single points in our DFT code with r²SCAN, at the same k-point, on the structures that VASP relaxed: the perfect cell's and the defect's at charges of +2, +1, 0, −1 and −2. The elements' energies are our DFT code's too, as the chemical potentials are. The structures, the spins, the orbitals that decide which states count and the relaxation that follows a capture are VASP's. So are r²SCAN's own gap and band edges above.", "At a charge of −2, it has 6 O at 1.97 to 2.16 Å, where Ge had 6 O at 1.85 to 1.96 Å. At a charge of −1, with one unpaired electron and 62% of the atoms' spin on one O, it has 6 O at 1.98 to 2.06 Å, where Ge had 6 O at 1.85 to 1.96 Å. At a charge of +1, with one unpaired electron and 56% of the atoms' spin on one O, it has 6 O at 1.90 to 2.25 Å, where Ge had 6 O at 1.85 to 1.96 Å, and lies 0.4 Å off the site, and one O atom has moved 1.7 Å off its site, and two O have formed a bond of 1.39 Å.", "At a charge of 0 it or the atoms near it can rearrange, but the best such structure that was found misses being stable by 0.68 eV where it comes nearest: it has 6 O at 1.93 to 2.12 Å, where Ge had 6 O at 1.85 to 1.96 Å, and one O atom has moved 1.3 Å off its site, and two O have formed a bond of 1.51 Å.", "These energies put the crystal 33 meV per atom above its competing phases of other formulas, so it is taken as level with them, which narrows the chemical potentials' range or fixes them.", "At a charge of −1 the defect can capture an electron from the conduction-band bottom, which frees 2.97 eV. The energy that the atoms then give to phonons is too sensitive to the small forces that were left on the initial structure, so it isn't given, and nor is what follows from it. Any error in HSE06's gap passes into these energies.", "The closed shell at a charge of 0 came out unstable beside a stable open one, from whose structure it wasn't started. So a lower form or spin of it may have been missed, and its energy and levels aren't settled.", "These numbers aren't settled, and are only for information. With the Fermi level at the valence-band top, the formation energy came out at 4.99 eV at a charge of 0.", "O₂ is taken as no richer than at 1000 K and 1 bar, and all else is at 0 K. With the Fermi level less than 1.29 eV below the conduction-band bottom its energy is below zero, so it would form until it had pushed the Fermi level back.", "Only the nearest neighbours are listed, so longer bonds may be left out. HSE06 often makes so wide a gap too narrow, by a few tenths of an eV or, in the widest, by over 2 eV, so levels may lie further from one edge or both than is given, and one just inside the true gap may be missed. The edges' error also passes into the formation energies of charged states, and of those with a shallow or localised carrier.", "With two or more holes, this defect may have a lower structure than the search found, since two O atoms can then bond, and not every pair was tried. So the values that this is likeliest to change aren't given, and the others are for the structures that were found.", "The remaining notes are on the crystal's structure and ground state.", "Learned potentials relaxed some other structures of this formula and put them higher, and DFT didn't calculate them, so one may still be lower."]}, "run_times": {"this_property": ["Our DFT code, r²SCAN single point (16 atoms, 60 k-points): 7 s on 4 vCPUs (AMD EPYC).", "Our DFT code, HSE06 single point with band energies (16 atoms, 48 k-points, bands at 1 k-point): 63 s on 16 vCPUs (AMD EPYC).", "Our DFT code, r²SCAN single point with band energies (16 atoms, 120 k-points, bands at 4 k-points): 7 s on 16 vCPUs (AMD EPYC).", "Our DFT code, r²SCAN DFPT Γ-point phonons, permittivity and Born charges with their ground state (16 atoms, 60 k-points, further k-points of its own for the field's response): 37 s on 16 vCPUs (AMD EPYC).", "pydefect, finite-size charge corrections, 23 runs: 2 to 3 s each on 4 vCPUs (AMD EPYC), summing to 50 s.", "Our DFT code, r²SCAN single point, 6 runs (80 atoms, 1 k-point): from 15 s to 68 s on 4 vCPUs (Intel Xeon), summing to 4.7 min.", "Its runs, timed or not, include those on the perfect crystal, and any on an element, but not those behind its hull of competing phases."]}}